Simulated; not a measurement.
{"material": "amorphous SiO₂/largely crystalline HfO₂ with an oxide layer of 75% Ti and 25% Bi", "family": "dipole layers between amorphous silica and largely crystalline hafnia", "design": {"dopant": "Ti", "codopant": "Bi", "share": 25}, "added_cations_1e14_per_cm2": {"Bi": 1.81, "Ti": 5.44}, "method": "Learned potentials made this structure. NEP89 quenched the two films, and PET-MAD relaxed them, and then, with every mass set to 25 u, melted the middle of the stack at 5000 K, held it at 3200 K for 4.5 ps, cooled it to 1400 K in 9 ps and then to 100 K, and relaxed it. r²SCAN at 500 eV (PAW, Γ point, dipole correction) then relaxed it for up to 12 steps, towards 0.12 eV/Å. Atoms tagged 0 stayed where the potentials put them, and those tagged 2 moved as one body. The undoped stacks' and crystalline oxides' values were calculated beforehand in the DFT code, with the same PAW files. A threshold shift is the vacuum step of a blank, which is the same stack with a layer of HfO₂, less this stack's.", "check_against_measurements": "This method missed its check: for six elements, differences between mean shifts were 0.32 V off, where 0.25 was allowed and predicting no change gives 0.44. That supports a large change's direction, and not its size. The other quantities are unchecked. No measured shift was compared for Bi. Measured with Ti alone, in other stacks: about +0.25 V for 1 nm of its oxide (Maeng et al., Applied Physics Letters 96, 082905, 2010).", "limits": "There is no silicon channel, gate metal or fixed charge, and the layer was put at the interface by hand. The potentials have no explicit long-range electrostatics. PET-MAD's energies favour large dipoles more than r²SCAN's do, so it probably exaggerates differences between layers. The slab's free faces can set its gap. The melt's height is fixed by an assumed volume for each oxide, which the added thickness mostly repeats.", "note": "This is one small glass. Its step scatters from glass to glass by 0.6 to 1.2 V, depending on the layer, so only the mean of many is a prediction. A state's shares are as the DFT code divides it among the atoms, and another division would give other shares.", "zero_of_the_shifts": "The blank only adds HfO₂ to HfO₂, which should shift nothing, yet its vacuum step lies 0.26 ± 0.05 V from that of the stack with no layer, for an unknown cause. So the zero of these shifts is unsure by about that much, and those from the blank were mostly more negative than the measured ones.", "threshold_shift_of_all_cells_V": {"mean": -0.28, "standard_error": 0.057, "cells": 126, "mean_from_the_stack_with_no_layer": -0.018}, "r2SCAN": {"vacuum_step_hafnia_less_silica_eV": -0.826, "slab_gap_eV": 2.383, "highest_filled_state_shares": {"Si": 0.0, "O": 0.94, "Hf": 0.05, "Ti": 0.0, "Bi": 0.0}, "lowest_empty_state_shares": {"Si": 0.01, "O": 0.21, "Hf": 0.02, "Ti": 0.74, "Bi": 0.02}, "threshold_shift_V": -1.479, "largest_force_left_eV_per_angstrom": 0.101, "dopants": {"Bi": {"effective_coordination_number": 3.04, "oxygen_bond_angstrom": 2.112, "share_of_its_oxygens_on_Si": 0.0, "share_of_its_oxygens_on_Hf": 0.67}, "Ti": {"effective_coordination_number": 4.41, "oxygen_bond_angstrom": 1.87, "share_of_its_oxygens_on_Si": 0.33, "share_of_its_oxygens_on_Hf": 0.48}}, "Si_O_Si_bridges": 43, "oxygens_on_one_Si": 10, "O_O_bonds": 0}, "structure_from_the_learned_potentials": {"cell_angstrom": [10.5, 10.5, 29.0], "elements": "Si O Si Si Si O O Si O O Si O O O O O Si O Si O O O O Si O Si Si O O O O Si O O O Si Si Si O O O Si Si Si Si O Si O O O O O O Si O O Si O O O O O O O O O Si O O Si O O Hf Hf O O O O Hf O Hf O O O O O O O Hf O O O O Hf Hf O O O Hf Hf O O Hf Hf O O O Hf O O O O O O O Hf Hf O Hf O O O O O O O O Hf O Hf O Hf Hf O O Hf O Hf O Hf O Hf Hf O Ti O Ti O Bi O O O O O O O O Ti Ti O Ti O Ti Bi O O O", "tags": "00010100000110000111010101100011010000111011011010101100001101001110101121222121112211121121222212212221221122112221221111221112121121122122111111111111111111111111111", "positions_angstrom": [[4.517, 4.554, 6.106], [3.075, 4.313, 6.8], [4.161, 9.939, 6.124], [6.047, 9.046, 11.868], [8.043, 7.101, 6.189], [4.246, 0.795, 10.161], [4.951, 3.144, 5.45], [3.866, 0.668, 8.604], [1.1, 3.578, 8.466], [8.564, 9.489, 8.555], [5.426, 1.963, 6.467], [8.763, 0.856, 10.491], [10.398, 1.759, 12.428], [9.339, 2.092, 8.195], [1.422, 2.11, 6.359], [8.844, 5.83, 5.593], [1.598, 0.598, 6.94], [6.962, 9.485, 13.133], [3.664, 1.504, 11.497], [6.705, 9.684, 10.521], [9.036, 8.365, 6.251], [4.736, 1.597, 12.716], [6.899, 2.22, 7.032], [9.609, 6.198, 13.984], [2.257, 0.732, 8.418], [5.986, 5.965, 11.151], [8.276, 9.876, 10.094], [7.51, 6.721, 7.687], [4.508, 1.939, 7.821], [8.569, 0.456, 6.298], [9.16, 8.83, 10.932], [10.031, 8.456, 12.201], [5.689, 4.797, 7.213], [2.211, 5.37, 11.901], [2.621, 10.382, 5.904], [6.006, 6.187, 7.985], [9.541, 4.578, 6.308], [8.461, 1.982, 6.813], [0.102, 9.624, 13.123], [5.812, 5.997, 9.562], [2.665, 10.057, 14.305], [9.264, 9.726, 7.088], [3.437, 4.348, 12.153], [1.718, 6.702, 12.63], [1.624, 3.633, 6.913], [2.311, 0.74, 11.929], [9.267, 2.109, 11.36], [5.227, 0.574, 5.652], [3.291, 3.072, 11.189], [0.638, 4.596, 6.049], [0.756, 6.173, 13.892], [5.017, 7.252, 7.265], [7.968, 2.669, 12.153], [3.711, 9.006, 13.628], [9.304, 4.631, 7.942], [4.519, 5.859, 5.115], [5.155, 7.275, 5.638], [0.322, 10.137, 7.132], [9.103, 7.387, 13.05], [4.883, 8.602, 14.67], [6.736, 7.377, 5.254], [9.175, 6.329, 15.508], [4.384, 8.617, 5.217], [4.37, 9.854, 7.763], [6.087, 7.443, 11.727], [0.796, 7.563, 11.65], [7.597, 4.082, 12.79], [8.979, 3.137, 5.791], [2.886, 7.583, 13.321], [10.008, 3.449, 8.827], [4.765, 5.18, 11.828], [9.768, 3.348, 10.408], [3.738, 2.838, 22.364], [2.308, 6.34, 19.823], [8.982, 1.427, 21.879], [3.74, 1.466, 23.839], [1.991, 3.956, 22.062], [3.946, 5.34, 19.778], [0.24, 2.841, 22.36], [9.155, 10.077, 18.024], [8.71, 6.423, 19.843], [9.041, 2.114, 17.981], [5.487, 1.427, 21.878], [3.736, 6.726, 23.81], [1.856, 2.178, 17.855], [8.978, 7.51, 18.146], [7.007, 0.121, 19.644], [1.994, 9.212, 22.05], [5.534, 6.521, 19.688], [0.205, 8.286, 16.459], [7.239, 4.286, 23.883], [8.84, 1.975, 15.128], [3.735, 4.284, 23.885], [0.242, 8.096, 22.331], [5.487, 5.434, 23.448], [8.987, 3.953, 22.068], [0.168, 10.466, 20.036], [3.745, 9.522, 23.869], [8.992, 0.171, 23.456], [0.228, 8.964, 18.662], [5.487, 3.954, 22.073], [0.241, 4.286, 23.877], [7.242, 8.092, 22.335], [2.394, 0.802, 16.363], [0.238, 6.726, 23.802], [5.484, 6.681, 21.856], [3.928, 0.12, 19.686], [7.276, 3.827, 18.498], [5.496, 9.21, 22.054], [1.991, 6.686, 21.852], [3.949, 10.168, 16.774], [7.769, 4.055, 16.474], [7.236, 1.468, 23.84], [0.243, 9.523, 23.869], [0.241, 1.467, 23.83], [8.78, 0.935, 19.723], [3.743, 8.093, 22.332], [7.236, 6.726, 23.811], [5.501, 1.463, 19.752], [7.206, 7.747, 20.215], [6.477, 3.833, 13.912], [0.398, 2.608, 20.129], [8.983, 6.682, 21.853], [7.246, 9.523, 23.874], [9.181, 4.722, 18.796], [5.792, 2.544, 18.15], [1.863, 10.179, 18.204], [1.99, 5.434, 23.441], [1.642, 1.996, 14.558], [7.236, 2.84, 22.366], [3.641, 2.499, 20.281], [5.189, 2.374, 14.438], [8.988, 5.434, 23.443], [0.189, 7.584, 20.166], [7.386, 2.574, 20.227], [5.494, 0.172, 23.458], [1.995, 1.429, 21.877], [0.272, 3.555, 18.314], [8.991, 9.211, 22.051], [1.994, 0.172, 23.455], [7.078, 5.193, 20.114], [2.059, 1.274, 19.763], [3.679, 9.127, 18.441], [4.481, 9.402, 12.225], [1.126, 0.697, 13.288], [8.397, 9.727, 15.573], [9.092, 3.681, 15.458], [7.309, 5.164, 11.642], [5.498, 6.404, 16.225], [8.974, 4.682, 13.611], [4.884, 7.601, 17.846], [3.798, 7.909, 20.209], [2.104, 7.678, 18.202], [0.421, 0.375, 16.029], [0.327, 3.799, 16.15], [3.709, 2.522, 15.879], [6.272, 5.554, 17.923], [2.33, 3.649, 15.305], [6.587, 9.555, 14.904], [2.587, 5.268, 16.043], [9.269, 0.69, 16.453], [6.076, 0.774, 15.129], [8.839, 7.969, 16.434], [2.051, 7.359, 16.034], [1.301, 5.103, 18.754], [6.975, 7.858, 15.966], [3.473, 3.923, 13.738]]}, "structure_after_r2SCAN": {"cell_angstrom": [10.5, 10.5, 29.0], "elements": "Si O Si Si Si O O Si O O Si O O O O O Si O Si O O O O Si O Si Si O O O O Si O O O Si Si Si O O O Si Si Si Si O Si O O O O O O Si O O Si O O O O O O O O O Si O O Si O O Hf Hf O O O O Hf O Hf O O O O O O O Hf O O O O Hf Hf O O O Hf Hf O O Hf Hf O O O Hf O O O O O O O Hf Hf O Hf O O O O O O O O Hf O Hf O Hf Hf O O Hf O Hf O Hf O Hf Hf O Ti O Ti O Bi O O O O O O O O Ti Ti O Ti O Ti Bi O O O", "tags": "00010100000110000111010101100011010000111011011010101100001101001110101121222121112211121121222212212221221122112221221111221112121121122122111111111111111111111111111", "positions_angstrom": [[4.517, 4.554, 6.106], [3.075, 4.313, 6.8], [4.161, 9.939, 6.124], [6.143, 8.913, 11.904], [8.043, 7.101, 6.189], [4.281, 0.733, 10.145], [4.951, 3.144, 5.45], [3.866, 0.668, 8.604], [1.1, 3.578, 8.466], [8.564, 9.489, 8.555], [5.426, 1.963, 6.467], [8.784, 0.811, 10.504], [10.518, 1.69, 12.361], [9.339, 2.092, 8.195], [1.422, 2.11, 6.359], [8.844, 5.83, 5.593], [1.598, 0.598, 6.94], [7.114, 9.314, 13.14], [3.698, 1.397, 11.5], [6.776, 9.561, 10.551], [9.036, 8.365, 6.251], [4.829, 1.517, 12.658], [6.899, 2.22, 7.032], [9.666, 6.142, 14.014], [2.257, 0.732, 8.418], [6.026, 5.847, 11.157], [8.33, 9.818, 10.117], [7.51, 6.721, 7.687], [4.508, 1.939, 7.821], [8.569, 0.456, 6.298], [9.269, 8.785, 10.909], [10.102, 8.367, 12.193], [5.689, 4.797, 7.213], [2.258, 5.281, 11.912], [2.621, 10.382, 5.904], [6.006, 6.187, 7.985], [9.541, 4.578, 6.308], [8.461, 1.982, 6.813], [0.151, 9.53, 13.146], [5.866, 5.959, 9.563], [2.854, 9.916, 14.365], [9.264, 9.726, 7.088], [3.461, 4.228, 12.146], [1.788, 6.62, 12.646], [1.624, 3.633, 6.913], [2.399, 0.559, 11.958], [9.33, 2.054, 11.36], [5.227, 0.574, 5.652], [3.239, 2.942, 11.203], [0.638, 4.596, 6.049], [0.824, 6.114, 13.926], [5.017, 7.252, 7.265], [8.068, 2.59, 12.225], [3.861, 8.855, 13.654], [9.304, 4.631, 7.942], [4.519, 5.859, 5.115], [5.155, 7.275, 5.638], [0.322, 10.137, 7.132], [9.175, 7.268, 12.997], [5.066, 8.393, 14.64], [6.736, 7.377, 5.254], [9.169, 6.307, 15.498], [4.384, 8.617, 5.217], [4.37, 9.854, 7.763], [6.099, 7.309, 11.775], [0.885, 7.497, 11.661], [7.689, 4.013, 12.839], [8.979, 3.137, 5.791], [2.99, 7.47, 13.311], [10.008, 3.449, 8.827], [4.812, 4.995, 11.76], [9.772, 3.318, 10.406], [4.016, 2.39, 22.398], [2.581, 5.959, 19.849], [9.26, 0.979, 21.913], [4.018, 1.018, 23.872], [2.269, 3.508, 22.096], [4.217, 4.954, 19.798], [0.518, 2.393, 22.394], [9.374, 9.612, 17.898], [8.985, 6.028, 19.873], [9.321, 1.698, 18.006], [5.765, 0.979, 21.912], [4.014, 6.278, 23.843], [2.134, 1.836, 17.888], [9.253, 7.154, 18.217], [7.273, -0.278, 19.611], [2.271, 8.764, 22.084], [5.796, 6.126, 19.708], [0.412, 7.986, 16.483], [7.517, 3.838, 23.917], [9.169, 1.72, 15.091], [4.013, 3.836, 23.918], [0.52, 7.648, 22.364], [5.765, 4.986, 23.482], [9.265, 3.505, 22.102], [0.351, 10.038, 20.019], [4.023, 9.074, 23.902], [9.27, -0.277, 23.49], [0.479, 8.546, 18.688], [5.765, 3.506, 22.106], [0.519, 3.838, 23.911], [7.52, 7.644, 22.368], [2.664, 0.492, 16.374], [0.516, 6.278, 23.836], [5.762, 6.233, 21.89], [4.222, -0.265, 19.706], [7.547, 3.468, 18.511], [5.774, 8.762, 22.087], [2.269, 6.238, 21.886], [4.196, 9.837, 16.802], [8.12, 3.73, 16.501], [7.514, 1.02, 23.874], [0.521, 9.075, 23.902], [0.519, 1.019, 23.863], [9.025, 0.54, 19.754], [4.021, 7.645, 22.366], [7.514, 6.278, 23.845], [5.786, 1.082, 19.776], [7.472, 7.329, 20.248], [6.574, 3.744, 13.969], [0.669, 2.189, 20.157], [9.261, 6.234, 21.887], [7.523, 9.075, 23.908], [9.455, 4.309, 18.869], [6.068, 2.187, 18.176], [2.118, 9.818, 18.248], [2.268, 4.986, 23.475], [1.739, 1.845, 14.539], [7.514, 2.392, 22.399], [3.914, 2.096, 20.297], [5.327, 2.21, 14.386], [9.266, 4.986, 23.477], [0.476, 7.162, 20.202], [7.67, 2.168, 20.245], [5.772, -0.276, 23.491], [2.273, 0.981, 21.911], [0.541, 3.171, 18.359], [9.269, 8.763, 22.085], [2.272, -0.276, 23.488], [7.32, 4.787, 20.12], [2.35, 0.904, 19.79], [3.914, 8.761, 18.464], [4.595, 9.322, 12.257], [1.178, 0.599, 13.282], [8.579, 9.572, 15.52], [9.384, 3.434, 15.399], [7.355, 5.065, 11.674], [5.826, 6.146, 16.226], [9.081, 4.596, 13.633], [5.053, 7.187, 17.857], [4.062, 7.526, 20.227], [2.321, 7.31, 18.221], [0.687, 0.104, 16.052], [0.568, 3.571, 16.188], [3.877, 2.264, 15.825], [6.606, 5.244, 17.903], [2.483, 3.423, 15.318], [6.741, 9.39, 14.917], [2.791, 5.037, 16.074], [9.529, 0.437, 16.443], [6.217, 0.62, 15.058], [8.98, 7.917, 16.597], [2.25, 7.1, 16.04], [1.574, 4.693, 18.821], [7.109, 7.814, 16.15], [3.525, 3.797, 13.726]]}, "run_times": ["melt and quench of 2 cells with the learned potential PET-MAD, 64 runs (167 atoms): 2,158 to 6,281 s each on 4 vCPUs (AMD EPYC, Intel Xeon).", "r²SCAN relaxation, 128 runs (167 atoms): 103 to 1,185 s each on 16 vCPUs (AMD EPYC, Intel Xeon).", "HSE06 single point, 4 runs (167 atoms): 488 to 725 s each on 16 vCPUs (AMD EPYC, Intel Xeon)."]}